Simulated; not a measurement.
{"film": "porous organosilicate glass (SiCOH) with two methyl groups to three Si", "gas": "He", "method": "Plane-wave PAW DFT in VASP 6.6.1, at Γ, in fixed periodic cells with one neutral molecule or atom of the gas. The learned potential PET-MAD-S 1.6, with D3, proposed the sites and paths, and chose the optimiser's steps. Any structure here was then relaxed on r²SCAN+rVV10's own forces, with a cutoff of 400 eV and VASP's standard PAW datasets for most non-metals. Those settings also gave the vibrations, and leave multiple bonds such as N₂'s about 1% too long. Energies are single points at those structures, with more accurate datasets and a cutoff of 600 eV, in r²SCAN+rVV10, rev-vdW-DF2, PBE0-D3(BJ) and r²SCAN. The last lacks long-range dispersion, and any of them may prefer another site or path than the first's. Spin is assumed to be absent. Energies have no zero-point or thermal term, unless they say so.", "cells": "The film is modelled by 5 periodic cells, with no surface, which were chosen from 12 for a low energy and a wide gap. Each was built from chosen groups, with no dangling bond, by Wooten, Winer and Weaire's bond switching on our own rough springs, at a chosen 1.12 g/cm³ and around a pore about 1 nm wide, so its chemistry is assumed, and a deposited film has more defects. The learned potential PET-MAD-S 1.6 then relaxed each, with or without a brief anneal, and kept whichever of 50 or more local disturbances lowered it, and r²SCAN+rVV10 relaxed it to zero stress. This case tried 5 of them, with their atoms relaxed again in VASP.", "check_against_measurements": "This case has no verdict of its own. r²SCAN+rVV10's medians, with zero-point energy, were compared with measurements by marks that were set beforehand. Plain, melt-quenched amorphous SiO₂ passes, against silica glass. For He, Ne, H₂, O₂, Ar and N₂ the barriers to diffusion are off by 0.11 eV (14%) on average, and the permeabilities, at 200 to 1,000 °C, by a factor of 5. With Kr too, the permeabilities' activation energies are off by 0.16 eV (19%). Ar's barriers are too high, and O₂'s and N₂'s too low. SiO₂ of ordinary density that was built by bond switching is too open: its permeabilities are about 30 times too high, and their activation energies just miss their mark of 25%. A looser set of four barriers to diffusion, whose real films may differ from these cells, is off by 44%, and misses its mark of 35%. He's in amorphous ZrSiO₄ is within 1%, and water's is too low by under 10% in SiO₂ and by about a quarter in porous SiCOH, but H₂'s in hydrogenated carbon is six times too high. Against membranes that probably have pores or defects, with no mark, the activation energies of He and H₂ in SiC:H are six to eight times too high, and in the most methylated SiCOH, He's is about 20% too high and CO₂'s a third of the measured one. So a deposited film may pass a gas far more easily than these cells do.", "known_errors": "These are of the barrier to permeation in r²SCAN+rVV10, with percentages of the values' mean size. A case's cells scatter by 0.42 eV (37%) on average, as a standard deviation, so a median of five is itself rough. In cells of 22 films, nearly all of light elements, eight k-points or single points in a second code (our DFT code) each moved it by under 0.01 eV (under 1%) on average. Relaxing at the final settings moved it by 0.02 eV (1%), mostly through one cell that fell by a fifth. In the learned potential, eight copies of the cell with one molecule lowered it by 0.04 eV (3%) on average, and by up to 0.12 eV, in the 20 that converged. A harder search from another seed gave the same value, to 0.03 eV, in 24 of 28 cells, a lower one in two, a higher one in one, and no path in one. ", "film_alone": {"atoms_in_a_cell": {"Si": 27, "C": 18, "O": 45, "H": 54}, "density_g_per_cm3": 1.32, "median_gap_at_Γ_eV": {"r²SCAN+rVV10": 6.24, "rev-vdW-DF2": 5.26, "PBE0-D3(BJ)": 7.77, "r²SCAN": 6.38}}, "definitions": "A cell's path is the lowest that was found on which the gas can go on without end, in any one direction, through the periodic film. A window is a narrow place between two voids, and a top is a maximum of the energy along a path. The barrier to permeation is the highest top's energy minus the free gas's, and is negative where the whole path lies below that. The barrier to diffusion is that top's energy minus the cell's lowest site's, for a gas that has come to equilibrium among the sites. The gas has to stay whole, with no new covalent bond, though it may bind to a metal's ion, and H₂O, NH₃, HF and H₂ to any cation. Nothing here includes pinholes, cracks, grain boundaries, pores wider than a cell or transport after a reaction, any of which can carry far more in a real film. The potential searched the windows, dropping any hop in which the gas reacts, and it alone shows that a path joins up. DFT converged those of its tops that could be the highest, and their rivals, and then relaxed to both sides of the highest. A ring is a loop of the film's bonds at that top. The gas is followed in straight lines from the top to the minima on both sides, and may cross the smallest ring well before or after the top, which counts only if that ring is still whole. A larger ring is also named if one was found around the gas at the top. A top's lowest vibration is taken for the one along the path, and is left out. The gas's vibrations are harmonic, with the film held. One whose force constant is negative or under 0.05 eV/Å² is listed as soft, and is raised to that wherever it's used. The film's strain energy is that of its atoms as they stand, with the gas taken away, minus the relaxed film's. Two of the film's atoms count as bonded up to 0.33 Å beyond their covalent radii's sum, but not a metal to a metal, Si or Ge, nor two cations that only share an edge. A bond is listed as broken or made only if their distance also changes by more than 0.5 Å.", "cells_with_a_value": 5, "median_barrier_to_permeation_eV": {"r²SCAN+rVV10": -0.01, "rev-vdW-DF2": -0.02, "PBE0-D3(BJ)": -0.02, "r²SCAN": 0.0}, "methods_with_dispersion_agree_on_that": {"on_the_sign": true, "spread_eV": 0.01}, "median_barrier_to_diffusion_eV": {"r²SCAN+rVV10": 0.02, "rev-vdW-DF2": 0.02, "PBE0-D3(BJ)": 0.01, "r²SCAN": 0.0}, "r²SCAN+rVV10's_medians_with_the_gas's_zero-point_energy_eV": {"permeation": 0.0, "diffusion": 0.01}, "rough_permeability": {"about": "By transition-state theory at each cell's highest top alone: (kT/h) × (q_top/q_gas) × exp(−E/kT) × L²/(3V) ÷ RT. E is the barrier to permeation with no zero-point energy, L the path's repeat and V the cell's volume. q_top is the partition function of the gas's vibrations there, less the lowest, and q_gas the free ideal gas's in a unit volume, both from the bottoms of their wells. Every method takes r²SCAN+rVV10's vibrations. For a dilute gas, the flux through a film is this times the difference in pressure, divided by the thickness. It leaves out other paths and tops, tunnelling, the film's own motion and any change in the film on heating. It's therefore uncertain by a power of ten at best, and by many where the barrier is high, the film is cold or the cells differ. The barrier to diffusion is so low here that the gas would hardly hop, and this may be far too high.", "median_log10_of_mol_per_m_s_Pa": {"25 °C": {"r²SCAN+rVV10": -11.9, "rev-vdW-DF2": -11.7, "PBE0-D3(BJ)": -11.7, "r²SCAN": -12.1}, "200 °C": {"r²SCAN+rVV10": -11.8, "rev-vdW-DF2": -11.7, "PBE0-D3(BJ)": -11.8, "r²SCAN": -12.0}, "400 °C": {"r²SCAN+rVV10": -11.8, "rev-vdW-DF2": -11.7, "PBE0-D3(BJ)": -11.7, "r²SCAN": -11.9}}, "r²SCAN+rVV10's_in_each_cell": {"25 °C": [-11.9, -12.1, -11.8, -11.9, -11.9], "200 °C": [-11.8, -12.0, -11.8, -11.8, -11.9], "400 °C": [-11.8, -12.0, -11.8, -11.8, -11.8]}}, "by_cell": {"cell 1": {"search": "The potential tried 77 windows and relaxed 49 hops among 60 sites, in 8,406 force calls. The path repeats after 13.3 Å. DFT was run at 11 of its 11 tops, and at 1 of rival paths.", "highest_top": {"energy_above_the_free_gas_eV": {"r²SCAN+rVV10": -0.01, "rev-vdW-DF2": -0.03, "PBE0-D3(BJ)": -0.02, "r²SCAN": 0.0}, "r²SCAN+rVV10": {"zero-point_energy_above_the_free_gas's_eV": 0.01, "gas's_wavenumbers_per_cm": ["soft", 70], "nearest_contacts_Å": "He···H 2.96, He···H 3.04, He···H 3.07, He···H 3.10, He···H 3.32, He···H 3.36", "gas's_Bader_charge": 0.0, "from_its_centre_to_the_untouched_film's_nearest_atom_Å": 2.95, "film's_largest_move_Å": "H 0.08", "film's_strain_energy_eV": 0.0, "film's_bonds_changed": "none", "film's_atoms_within_4_Å_of_that_centre": "H -2.61 1.37 -0.28; H 2.57 -1.08 -1.21; H -2.91 -0.24 -0.96; H -1.57 0.59 2.60; H 1.76 -2.63 -0.98; H -1.27 2.27 2.13; H -2.14 -2.62 0.27; C -3.28 0.79 -0.92; C 2.74 -2.13 -0.96; C -1.41 1.60 2.99; H 3.13 -2.17 0.06; H -0.48 1.60 3.56; H -3.22 1.19 -1.94"}}, "barrier_to_diffusion_eV": {"r²SCAN+rVV10": 0.02, "rev-vdW-DF2": 0.01, "PBE0-D3(BJ)": 0.01, "r²SCAN": 0.0}, "the_step_across_that_top_in_r²SCAN+rVV10": {"gas's_move_Å": 2.6, "film's_largest_move_Å": 0.0, "smallest_ring_found_that_the_gas_passes_through": "our search found none, but can miss a large one", "top_above_the_minima_on_its_two_sides,_at_the_relaxations'_settings_eV": [0.0, 0.0]}}, "cell 2": {"search": "The potential tried 76 windows and relaxed 42 hops among 47 sites, in 5,860 force calls. The path repeats after 13.3 Å. DFT was run at 6 of its 6 tops, and at 0 of rival paths.", "highest_top": {"energy_above_the_free_gas_eV": {"r²SCAN+rVV10": -0.01, "rev-vdW-DF2": -0.02, "PBE0-D3(BJ)": -0.02, "r²SCAN": 0.02}, "r²SCAN+rVV10": {"zero-point_energy_above_the_free_gas's_eV": 0.01, "gas's_wavenumbers_per_cm": ["soft", 100], "nearest_contacts_Å": "He···H 2.63, He···H 2.72, He···H 2.89, He···H 2.92, He···H 3.21, He···C 3.29", "gas's_Bader_charge": -0.01, "from_its_centre_to_the_untouched_film's_nearest_atom_Å": 2.55, "film's_largest_move_Å": "H 0.08", "film's_strain_energy_eV": 0.0, "film's_bonds_changed": "none", "film's_atoms_within_4_Å_of_that_centre": "H 1.75 0.74 -1.82; H -0.94 -2.37 0.94; H -0.61 2.54 1.25; H -2.44 -1.50 0.55; H 2.56 -0.84 -1.74; C -2.01 -2.49 0.74; C 2.30 -0.01 -2.40; H -1.87 2.95 0.07; O -0.05 -1.33 -3.30; C -1.18 3.36 0.82; H 3.58 1.66 -0.17; O -1.60 -3.00 -2.03"}}, "barrier_to_diffusion_eV": {"r²SCAN+rVV10": 0.02, "rev-vdW-DF2": 0.02, "PBE0-D3(BJ)": 0.01, "r²SCAN": 0.02}, "the_step_across_that_top_in_r²SCAN+rVV10": {"gas's_move_Å": 5.9, "film's_largest_move_Å": 0.0, "smallest_ring_found_that_the_gas_passes_through": "our search found none, but can miss a large one", "top_above_the_minima_on_its_two_sides,_at_the_relaxations'_settings_eV": [0.02, 0.01]}}, "cell 3": {"search": "The potential tried 75 windows and relaxed 59 hops among 56 sites, in 8,449 force calls. The path repeats after 12.9 Å. DFT was run at 7 of its 7 tops, and at 5 of rival paths.", "highest_top": {"energy_above_the_free_gas_eV": {"r²SCAN+rVV10": -0.01, "rev-vdW-DF2": -0.02, "PBE0-D3(BJ)": -0.02, "r²SCAN": 0.0}, "r²SCAN+rVV10": {"it_is": "the highest of a few structures that were relaxed across the path, as no saddle converged near the proposed one", "zero-point_energy_above_the_free_gas's_eV": 0.01, "gas's_wavenumbers_per_cm": ["soft", "soft"], "nearest_contacts_Å": "He···H 2.98, He···H 3.61, He···H 3.83, He···C 3.95, He···H 3.97, He···H 4.05", "gas's_Bader_charge": 0.0, "from_its_centre_to_the_untouched_film's_nearest_atom_Å": 2.95, "film's_largest_move_Å": "H 0.06", "film's_strain_energy_eV": 0.0, "film's_bonds_changed": "none", "film's_atoms_within_4_Å_of_that_centre": "H 0.29 -0.07 -2.97; H -0.96 -3.47 0.09; H -3.35 1.32 -1.33; C 0.92 -0.28 -3.83; H -2.80 -1.16 -2.56"}}, "barrier_to_diffusion_eV": {"r²SCAN+rVV10": 0.02, "rev-vdW-DF2": 0.02, "PBE0-D3(BJ)": 0.02, "r²SCAN": 0.0}, "the_step_across_that_top_in_r²SCAN+rVV10": {"gas's_move_Å": 4.4, "film's_largest_move_Å": 0.0, "smallest_ring_found_that_the_gas_passes_through": "our search found none, but can miss a large one", "top_above_the_minima_on_its_two_sides,_at_the_relaxations'_settings_eV": [0.0, 0.01]}}, "cell 4": {"search": "The potential tried 75 windows and relaxed 51 hops among 57 sites, in 9,882 force calls. The path repeats after 12.6 Å. DFT was run at 10 of its 10 tops, and at 4 of rival paths.", "highest_top": {"energy_above_the_free_gas_eV": {"r²SCAN+rVV10": -0.01, "rev-vdW-DF2": -0.02, "PBE0-D3(BJ)": -0.01, "r²SCAN": 0.0}, "r²SCAN+rVV10": {"zero-point_energy_above_the_free_gas's_eV": 0.01, "gas's_wavenumbers_per_cm": ["soft", "soft"], "nearest_contacts_Å": "He···H 3.22, He···H 3.36, He···H 4.01, He···H 4.06, He···H 4.12, He···C 4.16", "gas's_Bader_charge": 0.0, "from_its_centre_to_the_untouched_film's_nearest_atom_Å": 3.19, "film's_largest_move_Å": "H 0.04", "film's_strain_energy_eV": 0.0, "film's_bonds_changed": "none", "film's_atoms_within_4_Å_of_that_centre": "H -1.14 2.17 -2.08; H 1.69 2.43 1.59"}}, "barrier_to_diffusion_eV": {"r²SCAN+rVV10": 0.02, "rev-vdW-DF2": 0.03, "PBE0-D3(BJ)": 0.02, "r²SCAN": 0.0}, "the_step_across_that_top_in_r²SCAN+rVV10": {"gas's_move_Å": 2.5, "film's_largest_move_Å": 0.0, "smallest_ring_found_that_the_gas_passes_through": "our search found none, but can miss a large one", "top_above_the_minima_on_its_two_sides,_at_the_relaxations'_settings_eV": [0.01, 0.0]}}, "cell 5": {"search": "The potential tried 74 windows and relaxed 43 hops among 42 sites, in 5,879 force calls. The path repeats after 17.5 Å. DFT was run at 9 of its 9 tops, and at 1 of rival paths.", "highest_top": {"energy_above_the_free_gas_eV": {"r²SCAN+rVV10": -0.02, "rev-vdW-DF2": -0.03, "PBE0-D3(BJ)": -0.03, "r²SCAN": 0.01}, "r²SCAN+rVV10": {"zero-point_energy_above_the_free_gas's_eV": 0.01, "gas's_wavenumbers_per_cm": [80, 130], "nearest_contacts_Å": "He···H 2.72, He···H 2.89, He···O 2.90, He···O 2.97, He···O 3.34, He···H 3.35", "gas's_Bader_charge": -0.01, "from_its_centre_to_the_untouched_film's_nearest_atom_Å": 2.62, "film's_largest_move_Å": "H 0.10", "film's_strain_energy_eV": 0.0, "film's_bonds_changed": "none", "film's_atoms_within_4_Å_of_that_centre": "H 1.50 -0.30 2.24; H -1.75 2.30 -0.17; O -1.62 0.11 -2.40; O 2.22 -1.90 -0.52; O -0.40 -2.24 -2.45; H -2.44 -2.18 -0.70; C 2.44 -0.86 2.16; Si 2.30 -2.32 1.06; C -2.11 2.62 -1.16; Si -0.99 -1.04 -3.35; O 1.00 -3.23 1.41; H 3.21 -0.18 1.79; Si -2.79 1.22 -2.11; H -1.26 3.07 -1.69"}}, "barrier_to_diffusion_eV": {"r²SCAN+rVV10": 0.01, "rev-vdW-DF2": 0.01, "PBE0-D3(BJ)": 0.01, "r²SCAN": 0.01}, "the_step_across_that_top_in_r²SCAN+rVV10": {"gas's_move_Å": 2.8, "film's_largest_move_Å": 0.1, "smallest_ring_found_that_the_gas_passes_through": "our search found none, but can miss a large one", "top_above_the_minima_on_its_two_sides,_at_the_relaxations'_settings_eV": [0.01, 0.01]}}}, "run_times": ["r²SCAN+rVV10 relaxation and vibrations of the free gas, in VASP (1 atoms): 45 s on 16 vCPUs (AMD EPYC).", "single points in r²SCAN+rVV10, then rev-vdW-DF2, then r²SCAN, then PBE0-D3(BJ), in VASP, 16 runs (1 to 145 atoms): 185 to 2,462 s each on 16 vCPUs (AMD EPYC, Intel Xeon).", "r²SCAN+rVV10 relaxation of the film alone, in VASP, 5 runs (144 atoms): 348 to 709 s each on 16 vCPUs (AMD EPYC, Intel Xeon).", "the search for sites and paths with the learned potential PET-MAD-S 1.6, 5 runs (145 atoms): 1,040 to 1,682 s each on 16 vCPUs (AMD EPYC, Intel Xeon).", "r²SCAN+rVV10 relaxation of the gas at a site, in VASP, 20 runs (145 atoms): 217 to 885 s each on 16 vCPUs (AMD EPYC, Intel Xeon).", "r²SCAN+rVV10 search for the saddle at a top, in VASP, 54 runs (145 atoms): 409 to 1,670 s each on 16 vCPUs (AMD EPYC, Intel Xeon).", "r²SCAN+rVV10 relaxations from both sides of the highest top, in VASP, 5 runs (145 atoms): 875 to 1,501 s each on 16 vCPUs (AMD EPYC).", "single points in r²SCAN+rVV10, in VASP, 10 runs (144 atoms): 313 to 808 s each on 16 vCPUs (AMD EPYC, Intel Xeon).", "r²SCAN+rVV10 vibrations of the gas in the held film, in VASP, 10 runs (145 atoms): 350 to 530 s each on 16 vCPUs (AMD EPYC)."]}